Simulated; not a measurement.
{"formula": "NdCo4B", "space_group": "P6/mmm", "property": "orbital make-up of the electronic states", "method": {"name": "r²SCAN, with Löwdin's projections of the states", "program": "our DFT code", "known_error": "In our tests on 61 crystals, our DFT code and VASP agreed within 0.05 eV on a centre and 1 point on a share nine times in ten, but another choice of orbitals often changes a share by 10 to 60% of itself, and typically moves a centre by 0.1 eV, or by 0.3 for an early metal's d and 0.7 for a metal's p."}, "notes": ["Our DFT code projects the states on free atoms' orbitals, made orthogonal by Löwdin's method, and our own script averages over energy, so counts and shares are approximate.", "A shell's centre is the mean energy of the middle 80% of its filled states, over all its element's atoms, and its marks are the means around their 10% and 90% points. Its count includes its share of the bonds, so a formally empty shell has one too.", "Energies are from the Fermi level, and states are counted down to −12 eV, or −17 for Nd 5d and B 2p. A shell may have gaps between its marks, so its centre is a mean and needn't be a level. Weight in a distant band can pull a mark far out, and the centre too.", "Densities of states are of both spins, and are converged to about 5%, except beside narrow peaks and in dips. Those at the Fermi level are averaged over about 0.1 eV, so beside a steep edge they take in its tail.", "The rest of the states lies in shells that aren't named, such as most elements' outer s, or in no orbital, as between the atoms. Most metals' empty p shells aren't projected on, so their neighbours' counts and shares take in part of that weight.", "The d shell of Nd is wide enough to take in part of the neighbours' states, so its weight in the filled states and at the Fermi level can be too high.", "The remaining notes are on the crystal's structure and ground state.", "Nd is calculated as trivalent, with its 4f electrons held in the core, so their moment and levels are left out. Its PAW file is pslibrary's, regenerated with an added f projector that was set by agreement with VASP.", "r²SCAN puts the magnetic metals Cr, Fe and Co too low in energy beside many of their compounds, so one that has been made can seem unstable, most of all where that element is among its competing phases.", "r²SCAN can give a metal moments that are too large, or that the real one lacks, and can choose the wrong order."], "caution": "The crystal's structure or ground state is in some doubt; see the notes after the results.", "values": {"filled_shells": {"Nd 5d": {"electrons_per_atom": 2.5, "centre_eV": -2.87, "lower_mark_eV": -6.1, "upper_mark_eV": -0.8}, "Co 3d": {"electrons_per_atom": 7.8, "centre_eV": -2.38, "lower_mark_eV": -4.3, "upper_mark_eV": -0.7}, "B 2p": {"electrons_per_atom": 2.7, "centre_eV": -4.0, "lower_mark_eV": -6.2, "upper_mark_eV": -1.4}}, "states_at_the_fermi_level_per_eV_per_atom": 0.52, "mean_states_per_eV_per_atom_in_ranges_from_the_fermi_level": {"−1.5 to 0 eV": 1.05, "−0.3 to 0 eV": 0.65, "0 to 0.3 eV": 0.79, "0 to 1.5 eV": 0.8}, "shares_at_the_fermi_level_percent": {"Co 3d": 72, "Nd 5d": 11, "B 2p": 7, "the rest": 11}, "states_at_the_fermi_level_per_eV_per_atom_of_its_element": {"Nd 5d": 0.33, "Co 3d": 0.56, "B 2p": 0.21}}, "structure": {"cell": {"a": 5.108, "c": 6.777}, "sites": [["Nd", "1a", 0, 0, 0], ["Nd", "1b", 0, 0, 0.5], ["Co", "2c", "1/3", "2/3", 0], ["Co", "6i", 0.5, 0, 0.2872], ["B", "2d", "1/3", "2/3", 0.5]], "relaxed_in": "r²SCAN", "starting_structure": "a measured one from the Crystallography Open Database"}, "ground_state": {"method": "r²SCAN", "program": "our DFT code", "energy_above_hull_meV_per_atom": 77, "magnetic_order_without_4f_moments": "ferromagnetic", "kind_of_order_is_decided_in_this_method": false}, "notes_on_the_results": {"notes": ["Within 1.5 eV of the Fermi level the density of states, per eV and atom and averaged over about 0.1 eV, is highest (1.66) at the lower end of that range. Within 1.5 eV of the Fermi level it is lowest (0.52) at the Fermi level.", "The remaining notes are on the crystal's structure and ground state.", "The magnetic order is undecided, since no other order was obtained on this structure.", "A distortion to a lower symmetry strains the crystal by up to 1.4% and shifts atoms by up to 0.03 Å, which is averaged out in the structure that is given."]}, "run_times": {"this_property": ["Our DFT code, r²SCAN single point with density of states (12 atoms, 384 k-points, 2,250-point k-mesh for the density of states, spin-polarised): 1.7 min on 16 vCPUs (AMD EPYC)."]}}